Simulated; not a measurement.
{"formula": "C10H9NO5S", "space_group": "P-1", "property": "electric field gradients and quadrupole couplings", "method": {"name": "r²SCAN+rVV10", "program": "dft", "known_error": "In our tests on 74 crystals, 83 quadrupole couplings of various elements lay typically 10% from the measured ones, and within 25% four times in five, though small ones can be far off."}, "notes": ["The gradients are for atoms at rest. Vzz is the tensor's principal value of largest size. A coupling is the size of eQVzz/h, for the isotope's tabulated quadrupole moment Q (Stone, IAEA, INDC(NDS)-0833, 2021). A site's number counts its element's sites in the structure's order.", "Our tests had no ²H, and no ¹⁴N in a molecule. Where water or a CH₃, NH₃ or NH₄ group turns, a measured coupling is an average, and can be far smaller.", "The remaining notes are on the crystal's structure and ground state.", "In a crystal of molecules, the gap in r²SCAN+rVV10 was typically 35 to 45% narrower than by G₀W₀ in our tests."], "caution": "Some of these results are doubtful; see the notes after them.", "structure": {"cell": {"a": 7.717, "b": 8.198, "c": 8.7, "alpha": 104.74, "beta": 100.57, "gamma": 94.51}, "sites": [["C", "2i", -0.0002, 0.2658, 0.1807], ["C", "2i", 0.05, 0.754, 0.2564], ["C", "2i", 0.0548, 0.2985, 0.0359], ["C", "2i", 0.0726, 0.7705, 0.1068], ["C", "2i", 0.1099, 0.3354, 0.7397], ["C", "2i", 0.2147, 0.384, 0.0305], ["C", "2i", 0.2408, 0.4016, 0.8811], ["C", "2i", 0.2486, 0.9037, 0.7601], ["C", "2i", 0.3546, 0.7781, 0.6698], ["C", "2i", 0.4772, 0.2655, 0.5318], ["H", "2i", 0.1315, 0.3549, 0.6257], ["H", "2i", 0.153, 0.8067, 0.3649], ["H", "2i", 0.1461, 0.9364, 0.6725], ["H", "2i", 0.3166, 0.4332, 0.1404], ["H", "2i", 0.337, 1.021, 0.8275], ["H", "2i", 0.363, 0.4705, 0.8741], ["H", "2i", 0.3576, 0.2765, 0.4486], ["H", "2i", 0.4465, 0.2005, 0.6197], ["H", "2i", 0.4497, 0.6084, 0.4078], ["O", "2i", 0.078, 0.3151, 0.3216], ["O", "2i", 0.2888, 0.0538, 0.1433], ["O", "2i", 0.381, 0.6432, 0.6945], ["O", "2i", 0.4114, 0.7834, 0.0837], ["O", "2i", 0.4128, 0.8399, 0.5583], ["N", "2i", 0.1631, 0.8379, 0.8697], ["S", "2i", 0.2596, 0.8738, 0.0666]], "relaxed_in": "r²SCAN+rVV10", "starting_structure": "a measured one from the Crystallography Open Database"}, "values": {"sites": {"C1": {"Vzz_1e21_V_per_m2": 3.17, "asymmetry": 0.87}, "C2": {"Vzz_1e21_V_per_m2": 2.9, "asymmetry": 0.28}, "C3": {"Vzz_1e21_V_per_m2": 2.13, "asymmetry": 0.56}, "C4": {"Vzz_1e21_V_per_m2": -2.27, "asymmetry": 0.08}, "C5": {"Vzz_1e21_V_per_m2": 3.53, "asymmetry": 0.16}, "C6": {"Vzz_1e21_V_per_m2": 3.42, "asymmetry": 0.16}, "C7": {"Vzz_1e21_V_per_m2": 3.65, "asymmetry": 0.16}, "C8": {"Vzz_1e21_V_per_m2": 3.3, "asymmetry": 0.38}, "C9": {"Vzz_1e21_V_per_m2": 3.35, "asymmetry": 0.93}, "C10": {"Vzz_1e21_V_per_m2": 5.38, "asymmetry": 0.05}, "H1": {"Vzz_1e21_V_per_m2": 2.78, "asymmetry": 0.05, "isotope": "2H", "quadrupole_coupling_size_MHz": 0.192, "highest_NQR_line_MHz": 0.146}, "H2": {"Vzz_1e21_V_per_m2": 2.81, "asymmetry": 0.07, "isotope": "2H", "quadrupole_coupling_size_MHz": 0.194, "highest_NQR_line_MHz": 0.149}, "H3": {"Vzz_1e21_V_per_m2": 2.7, "asymmetry": 0.09, "isotope": "2H", "quadrupole_coupling_size_MHz": 0.186, "highest_NQR_line_MHz": 0.144}, "H4": {"Vzz_1e21_V_per_m2": 2.85, "asymmetry": 0.05, "isotope": "2H", "quadrupole_coupling_size_MHz": 0.197, "highest_NQR_line_MHz": 0.15}, "H5": {"Vzz_1e21_V_per_m2": 2.54, "asymmetry": 0.08, "isotope": "2H", "quadrupole_coupling_size_MHz": 0.176, "highest_NQR_line_MHz": 0.135}, "H6": {"Vzz_1e21_V_per_m2": 2.87, "asymmetry": 0.05, "isotope": "2H", "quadrupole_coupling_size_MHz": 0.199, "highest_NQR_line_MHz": 0.152}, "H7": {"Vzz_1e21_V_per_m2": 2.65, "asymmetry": 0.1, "isotope": "2H", "quadrupole_coupling_size_MHz": 0.183, "highest_NQR_line_MHz": 0.142}, "H8": {"Vzz_1e21_V_per_m2": 2.8, "asymmetry": 0.1, "isotope": "2H", "quadrupole_coupling_size_MHz": 0.193, "highest_NQR_line_MHz": 0.15}, "H9": {"Vzz_1e21_V_per_m2": 2.74, "asymmetry": 0.09, "isotope": "2H", "quadrupole_coupling_size_MHz": 0.19, "highest_NQR_line_MHz": 0.146}, "O1": {"Vzz_1e21_V_per_m2": -14.8, "asymmetry": 0.06, "isotope": "17O", "quadrupole_coupling_size_MHz": 9.13, "highest_NQR_line_MHz": 2.74}, "O2": {"Vzz_1e21_V_per_m2": 11.7, "asymmetry": 0.18, "isotope": "17O", "quadrupole_coupling_size_MHz": 7.27, "highest_NQR_line_MHz": 2.17}, "O3": {"Vzz_1e21_V_per_m2": -14.8, "asymmetry": 0.06, "isotope": "17O", "quadrupole_coupling_size_MHz": 9.18, "highest_NQR_line_MHz": 2.75}, "O4": {"Vzz_1e21_V_per_m2": 11.8, "asymmetry": 0.15, "isotope": "17O", "quadrupole_coupling_size_MHz": 7.31, "highest_NQR_line_MHz": 2.18}, "O5": {"Vzz_1e21_V_per_m2": 15.2, "asymmetry": 0.42, "isotope": "17O", "quadrupole_coupling_size_MHz": 9.39, "highest_NQR_line_MHz": 2.73}, "N": {"Vzz_1e21_V_per_m2": -9.85, "asymmetry": 0.17, "Vzz_axis": "at 88° to its shortest bond (to C)", "isotope": "14N", "quadrupole_coupling_size_MHz": 4.87, "highest_NQR_line_MHz": 3.86}, "S": {"Vzz_1e21_V_per_m2": 5.81, "asymmetry": 0.19, "isotope": "33S", "quadrupole_coupling_size_MHz": 9.75, "highest_NQR_line_MHz": 4.91}}}, "ground_state": {"method": "r²SCAN+rVV10", "program": "dft", "energy_above_hull_meV_per_atom": 265, "magnetic_order": "none"}, "notes_on_the_results": {"notes": ["By Löwdin's projections, N's p orbital along the axis of Vzz holds 1.65 electrons, and the two across it 1.21 each on average. These counts move charge from anions to cations, so they compare only between sites with like neighbours, and to about 0.03 electron. In our tests such counts followed large changes of a gradient, but not always those of about 10%.", "Where the asymmetry is near 1, Vzz's sign and axis say little.", "The remaining notes are on the crystal's structure and ground state.", "Its volume ends 5% smaller than in the measured structure from which it began. The calculation leaves out thermal and zero-point expansion."]}, "run_times": {"this_property": ["r²SCAN+rVV10 single point with electric field gradients (52 atoms, 96 k-points): 25 s on 16 vCPUs (AMD EPYC).", "r²SCAN+rVV10 single point (52 atoms, 96 k-points): 35 s on 16 vCPUs (AMD EPYC).", "Together these used 16 vCPU-minutes."]}}